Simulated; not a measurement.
{"formula": "Ca2CdI6", "space_group": "C2/m", "property": "relaxed structure and formation energy", "method": {"name": "r²SCAN+rVV10", "program": "our DFT code", "known_error": "On layered crystals in our tests, it missed measured formation enthalpies by 0.08 eV per atom and volumes by 1.9% on average. Its competing phases and elements may have used any of our builds. Put on one zero, their energies agreed within 0.13 meV per atom in nine of ten, but about one magnetic run in fifty ended in another state."}, "notes": ["The values with spin–orbit coupling rest on a further run, with no atom moved. All the others leave it out. In our tests on six compounds, our DFT code and VASP differed by 0.01 eV per atom on average in the coupling's effect on the formation energy.", "The hull is built from a list of measured and predicted phases of these elements, in the same method. Most of those were relaxed by a learned potential and then loosely by DFT, which in a few left the potential's cell as it was.", "A label such as I1 counts that element's sites, in the structure's order.", "The formation energy is relative to fcc Ca, hcp Cd and solid I₂.", "The gap of a halide in r²SCAN+rVV10 is typically 25 to 35% too narrow, by our tests.", "With spin–orbit coupling a gap in r²SCAN+rVV10 is usually too narrow, so it needn't be nearer the real one than the gap without."], "caution": "Some of these results are doubtful; see the notes after them.", "structure": {"cell": {"a": 15.895, "b": 4.384, "c": 10.331, "beta": 103.98}, "sites": [["Ca", "4i", 0.3349, 0, 0.6692], ["Cd", "2a", 0, 0, 0], ["I", "4i", 0.0226, 0, 0.2985], ["I", "4i", 0.3075, 0, 0.3592], ["I", "4i", 0.366, 0, 0.9792]], "relaxed_in": "r²SCAN+rVV10", "before_relaxation": {"source": "a calculated one from the Alexandria database", "space_group": "C2/m", "cell": {"a": 16.624, "b": 4.449, "c": 11.552, "beta": 110.61}, "sites": [["Ca", "4i", 0.3345, 0, 0.6693], ["Cd", "2a", 0, 0, 0], ["I", "4i", 0.0232, 0, 0.2738], ["I", "4i", 0.3081, 0, 0.3843], ["I", "4i", 0.3657, 0, 0.9554]]}}, "values": {"formation_energy_eV_per_atom": -1.46, "energy_above_hull_meV_per_atom": 10, "cohesive_energy_eV_per_atom": 3.07, "band_gap_eV": 2.88, "gap_is_direct": true, "least_direct_gap_eV": 2.88, "density_g_per_cm3": 4.54, "volume_Å3_per_atom": 38.81, "magnetic_order": "none", "formation_energy_with_spin_orbit_eV_per_atom": -1.442, "band_gap_with_spin_orbit_eV": 2.6, "least_direct_gap_with_spin_orbit_eV": 2.6, "dimensions_of_bonding": 2, "is_polar": false, "nearest_neighbours_Å": {"Cd–I": 3.02, "Ca–I": 3.11}, "neighbours": {"Ca": "6 I (4 at 3.11, 1 at 3.12 and 1 at 3.13 Å) [CaI₆ octahedron]", "Cd": "6 I (2 at 3.02 and 4 at 3.03 Å) [CdI₆ octahedron]", "I1": "1 Cd at 3.02 Å and 2 Ca at 3.11 Å", "I2": "3 Ca (2 at 3.11 and 1 at 3.13 Å)", "I3": "2 Cd at 3.03 Å and 1 Ca at 3.12 Å"}, "lowest_mixture_of_other_formulas": [{"formula": "CaI2", "space_group": "P-3m1", "share_of_atoms": 0.667, "formation_energy_eV_per_atom": -1.849, "structure_is_from": "the Materials Project"}, {"formula": "CdI2", "space_group": "P6_3mc", "share_of_atoms": 0.333, "formation_energy_eV_per_atom": -0.71, "structure_is_from": "the Materials Project"}], "energy_above_that_mixture_meV_per_atom": 10}, "notes_on_the_results": {"notes": ["DFT reaches this structure both by itself and after a learned potential has taken the relaxation's first steps. No distortion of lower symmetry was looked for, except any that an order of spins or orbitals brings, so the crystal may be unstable against one.", "Through its 6 I, Ca shares edges with 4 Ca and 2 Cd. Through its 6 I, Cd shares edges with 4 Ca and 2 Cd.", "The strongest bonds, judged by their lengths, form layers, and the shortest contact between those is I–I at 4.23 Å.", "Another structure of this formula, one built by analogy with a form of Ca₂MgI₆, in space group P-31m, lies 2 meV per atom above the crystal, which counts as a tie, and has nearly the same volume.", "No moments survive from a start with parallel spins.", "The band gap is direct, at Γ."]}, "run_times": {"relaxation_and_ground_state": ["The learned potential PET-MAD, first guess at the structure, which DFT may not use (9 atoms): 24 s on 4 vCPUs (Intel Xeon).", "Our DFT code, r²SCAN+rVV10 single point, 3 runs (9 atoms): from 11 s (25 k-points) to 25 s (30 k-points, spin-polarised) on 4 vCPUs (Intel Xeon), summing to 59 s.", "Our DFT code, r²SCAN+rVV10 relaxation, 2 runs (9 atoms): 9 s (120 k-points, 2 steps) and 22 s (30 k-points, 6 steps) on 16 vCPUs (Intel Xeon).", "Our DFT code, r²SCAN+rVV10 relaxation, 2 runs (9 atoms): 12 s (25 k-points, 2 steps) and 26 s (20 k-points, 6 steps) on 4 vCPUs (Intel Xeon).", "Our DFT code, r²SCAN+rVV10 single point with band energies (9 atoms, 36 k-points, bands at 65 k-points): 21 s on 16 vCPUs (Intel Xeon).", "Our DFT code, r²SCAN+rVV10 single point with band energies, 2 runs (9 atoms, 36 k-points): 18 s (bands at 14 k-points) and 18 s (bands at 15 k-points) on 4 vCPUs (Intel Xeon).", "Our DFT code, r²SCAN+rVV10+SOC single point with band energies, 2 runs (9 atoms, 25 k-points): 9 s (with a search for the band edges over many further k-points) and 14 s (bands at 10 k-points) on 16 vCPUs.", "Together these used 30 vCPU-minutes."]}}